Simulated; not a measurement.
{"formula": "Gd3Os", "space_group": "Pnma", "property": "electric field gradients and quadrupole couplings", "method": {"name": "r²SCAN", "program": "dft", "known_error": "These runs use the DFT code's usual PAW data, as the ground state did."}, "notes": ["The gradients are for atoms at rest. Vzz is the tensor's principal value of largest size. A coupling is the size of eQVzz/h, for the isotope's tabulated quadrupole moment Q (Stone, IAEA, INDC(NDS)-0833, 2021). A site's number counts its element's sites in the structure's order.", "Spin–orbit coupling is left out, which can move the gradients at and beside Gd and Os. In our tests it moved some heavy elements' by next to nothing, and Bi's in Bi₂Se₃ by over half.", "The gradient at Gd1 and Gd2 is less sure than the known error says: in our tests on three metals, Gd's was 0.4 to 1.6 times the measured one.", "We haven't compared a gradient at Os with measurement, so the known error doesn't cover it.", "The gradients are those of the magnetic state, whose order, uneven filling of the orbitals or slight distortion can give a site a gradient or an asymmetry that the structure's symmetry forbids. Where it makes a site's atoms differ, the largest is given. An NQR line leaves out the hyperfine field of that order, which would split it.", "The remaining notes are on the crystal's structure and ground state.", "r²SCAN can choose the wrong magnetic order in a metal."], "caution": "Some of these results are doubtful; see the notes after them.", "structure": {"cell": {"a": 7.406, "b": 9.199, "c": 6.417}, "sites": [["Gd", "4c", 0.0447, 0.25, 0.1308], ["Gd", "8d", 0.1744, 0.0638, 0.6693], ["Os", "4c", 0.3871, 0.25, 0.9619]], "relaxed_in": "r²SCAN", "starting_structure": "a calculated one from the Open Quantum Materials Database"}, "values": {"sites": {"Gd1": {"Vzz_1e21_V_per_m2": -9.66, "asymmetry": 0.96, "isotope": "155Gd", "quadrupole_coupling_size_MHz": 297, "highest_NQR_line_MHz": 170}, "Gd2": {"Vzz_1e21_V_per_m2": -10.7, "asymmetry": 0.66, "isotope": "155Gd", "quadrupole_coupling_size_MHz": 329, "highest_NQR_line_MHz": 176}, "Os": {"Vzz_1e21_V_per_m2": 13.9, "asymmetry": 0.13, "Vzz_axis": "at 15° to its shortest bond (to Gd)", "isotope": "189Os", "quadrupole_coupling_size_MHz": 289, "highest_NQR_line_MHz": 145}}}, "ground_state": {"method": "r²SCAN", "program": "dft", "energy_above_hull_meV_per_atom": 0, "magnetic_order": "antiferromagnetic", "kind_of_order_is_decided_in_this_method": false}, "notes_on_the_results": {"notes": ["Among the atoms of Os, Vzz lies along 2 different directions.", "By Löwdin's projections in the DFT code, Os's d orbitals hold 7.25 electrons, and dxy + dx²−y² − (dxz + dyz)/2 − dz² is −0.02, with z along the axis of Vzz. These counts move charge from anions to cations, so they compare only between sites with like neighbours, and to about 0.03 electron. A positive imbalance makes Vzz more positive, but uneven p orbitals, which aren't counted, often outweigh it.", "At Gd1 and Gd2, a coarser mesh of k-points may change the gradient by up to a quarter, or by 0.04 × 10²¹ V/m² where it is small.", "Where the asymmetry is near 1, Vzz's sign and axis say little.", "The remaining notes are on the crystal's structure and ground state.", "The magnetic order is undecided, since the lowest states are too close to rank with confidence.", "A non-collinear magnetic order, of which none was calculated, is likely to be lower.", "In its magnetic order, a distortion strains the crystal by up to 0.4% and shifts atoms by up to 0.02 Å, which is averaged out in the structure that is given."]}, "run_times": {"this_property": ["r²SCAN single point with electric field gradients (16 atoms, 420 k-points, spin-polarised): 8.1 min on 16 vCPUs (Intel Xeon).", "r²SCAN single point with electric field gradients on a coarser k-mesh as a check (16 atoms, 200 k-points, spin-polarised): 8.8 min on 16 vCPUs (Intel Xeon).", "r²SCAN single point (16 atoms, 200 k-points, spin-polarised): 4.8 min on 16 vCPUs (AMD EPYC).", "Together these used 5.8 vCPU-hours."]}}